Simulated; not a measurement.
{"material": "amorphous Nb₀.₆Si₀.₄O₁.₄N₀.₆ on GaN", "family": "amorphous insulators on GaN and silicon carbide", "design": {"channel": "GaN", "host": "Nb", "guest": "Si", "share": 0.4, "nitrogen": 0.3}, "what": "one periodic stack of amorphous Nb₀.₆Si₀.₄O₁.₄N₀.₆ and GaN(0001), with two interfaces", "formula": "Ga120Nb23H18N145O59Si15", "method": "Quenched from the melt with the learned potential PET-MAD, and partly relaxed in r²SCAN with the channel's inner planes held. The barriers use this stack's line-up, HSE06 edges for the channel, and dielectric-dependent PBE0 edges for the vibrating glass. The channel is two mirrored halves, whose backs are capped with hydrogen and face each other across a gap.", "check_against_measurements": {"summary": "Barriers for holes were compared with 18 photoemission values from three groups, mostly of simple oxides on GaN. A change of insulator within one group's values was 0.63 eV off, against 1.03 eV for predicting no change, but among the metal oxides alone it was hardly better than predicting no change. Barriers for electrons failed the same check (1.6 eV off, no better than no change), and oxynitrides, the interface's own dipole and the other properties are unchecked.", "properties": {"barrier for holes": {"bar": "missed, with an error in a change of 0.63 eV, where 0.5 was allowed and predicting no change gives 1.03", "least_change_taken_as_resolved": "0.65 eV"}}, "failed": {"barrier for electrons": "an error in a change of 1.63 eV, against a bar of 0.50 and 1.60 for predicting no change"}}, "known_limit": "Against 12 measured cases on GaN and SiC, ten of this method's conduction edges were within about 0.8 eV, as often high as low. MgO's was about 3 eV too low, and that of an oxide of Al and Ti 1.5 eV too high. So a change in the barrier for electrons between insulators was no better than predicting none.", "caveats": ["By our own rule, a cell is partly crystallised if its cations' strongest Bragg peak is over half a perfect crystal's. Glassy ones have 0.15 to 0.4 of it, and some lie between.", "The hybrid's gaps of these glasses can miss those of real films by about 2 eV either way. Silica's is 9.9 eV against a measured 8.9 (Afanas'ev and Stesmans, 2000), and MgO's barriers on GaN are 2.3 eV for holes and 0.1 for electrons, against a measured 1.2 and 2.8 (Supardan and colleagues, 2019)."], "quench_ps": 13.8, "partly_crystallised": false, "strongest_bragg_peak_of_the_cations": 0.281, "barriers_ev": {"electrons": -0.372, "holes": 1.119}, "r2scan_gap_at_one_k_point_ev": 1.257, "largest_force_left_ev_angstrom": 0.091, "structure_from_learned_potential": {"lattice_angstrom": [[9.567, 5.524, 0.0], [-9.567, 5.524, 0.0], [0.0, 0.0, 46.455]], "sites_fractional": [["Ga", 0.9993, 0.5021, 0.6025], ["Ga", 0.1645, 0.8356, 0.5988], ["Ga", 0.9975, 0.0083, 0.604], ["Ga", 0.163, 0.3353, 0.6044], ["Ga", 0.3291, 0.6656, 0.6033], ["Ga", 0.3303, 0.1714, 0.6015], ["Ga", 0.4982, 0.4999, 0.6037], ["Ga", 0.662, 0.8364, 0.6051], ["Ga", 0.4942, 0.004, 0.6053], ["Ga", 0.6671, 0.3371, 0.602], ["Ga", 0.8341, 0.6723, 0.6067], ["Ga", 0.8299, 0.1675, 0.6024], ["N", 0.1659, 0.668, 0.5885], ["N", 0.3321, 0.0044, 0.5887], ["N", 0.164, 0.1718, 0.5893], ["N", 0.3296, 0.5005, 0.59], ["N", 0.4939, 0.8359, 0.5914], ["N", 0.4999, 0.335, 0.5894], ["N", 0.6661, 0.67, 0.5918], ["N", 0.8271, 0.9996, 0.5896], ["N", 0.6628, 0.1659, 0.5898], ["N", 0.8333, 0.5069, 0.5895], ["N", 0.9966, 0.8392, 0.591], ["N", 0.997, 0.3343, 0.5897], ["Ga", 0.167, 0.666, 0.547], ["Ga", 0.3347, 0.0012, 0.5472], ["Ga", 0.1659, 0.1674, 0.5477], ["Ga", 0.3324, 0.4996, 0.5481], ["Ga", 0.4994, 0.834, 0.5487], ["Ga", 0.5002, 0.3338, 0.5475], ["Ga", 0.6672, 0.6674, 0.549], ["Ga", 0.8322, 0.9995, 0.548], ["Ga", 0.6661, 0.1661, 0.5479], ["Ga", 0.8337, 0.5016, 0.548], ["Ga", 0.9979, 0.8337, 0.5481], ["Ga", 1.0, 0.3333, 0.5478], ["N", 0.0, 0.5, 0.5343], ["N", 0.1667, 0.8333, 0.5343], ["N", 0.0, 0.0, 0.5343], ["N", 0.1667, 0.3333, 0.5343], ["N", 0.3333, 0.6667, 0.5343], ["N", 0.3333, 0.1667, 0.5343], ["N", 0.5, 0.5, 0.5343], ["N", 0.6667, 0.8333, 0.5343], ["N", 0.5, 0.0, 0.5343], ["N", 0.6667, 0.3333, 0.5343], ["N", 0.8333, 0.6667, 0.5343], ["N", 0.8333, 0.1667, 0.5343], ["Ga", 0.0, 0.5, 0.4922], ["Ga", 0.1667, 0.8333, 0.4922], ["Ga", 0.0, 0.0, 0.4922], ["Ga", 0.1667, 0.3333, 0.4922], ["Ga", 0.3333, 0.6667, 0.4922], ["Ga", 0.3333, 0.1667, 0.4922], ["Ga", 0.5, 0.5, 0.4922], ["Ga", 0.6667, 0.8333, 0.4922], ["Ga", 0.5, 0.0, 0.4922], ["Ga", 0.6667, 0.3333, 0.4922], ["Ga", 0.8333, 0.6667, 0.4922], ["Ga", 0.8333, 0.1667, 0.4922], ["N", 0.1667, 0.6667, 0.4784], ["N", 0.3333, 1.0, 0.4784], ["N", 0.1667, 0.1667, 0.4784], ["N", 0.3333, 0.5, 0.4784], ["N", 0.5, 0.8333, 0.4784], ["N", 0.5, 0.3333, 0.4784], ["N", 0.6667, 0.6667, 0.4784], ["N", 0.8333, 1.0, 0.4784], ["N", 0.6667, 0.1667, 0.4784], ["N", 0.8333, 0.5, 0.4784], ["N", 0.0, 0.8333, 0.4784], ["N", 1.0, 0.3333, 0.4784], ["Ga", 0.1667, 0.6667, 0.4362], ["Ga", 0.3333, 1.0, 0.4362], ["Ga", 0.1667, 0.1667, 0.4362], ["Ga", 0.3333, 0.5, 0.4362], ["Ga", 0.5, 0.8333, 0.4362], ["Ga", 0.5, 0.3333, 0.4362], ["Ga", 0.6667, 0.6667, 0.4362], ["Ga", 0.8333, 1.0, 0.4362], ["Ga", 0.6667, 0.1667, 0.4362], ["Ga", 0.8333, 0.5, 0.4362], ["Ga", 0.0, 0.8333, 0.4362], ["Ga", 1.0, 0.3333, 0.4362], ["N", 0.0, 0.5, 0.4225], ["N", 0.1667, 0.8333, 0.4225], ["N", 0.0, 0.0, 0.4225], ["N", 0.1667, 0.3333, 0.4225], ["N", 0.3333, 0.6667, 0.4225], ["N", 0.3333, 0.1667, 0.4225], ["N", 0.5, 0.5, 0.4225], ["N", 0.6667, 0.8333, 0.4225], ["N", 0.5, 0.0, 0.4225], ["N", 0.6667, 0.3333, 0.4225], ["N", 0.8333, 0.6667, 0.4225], ["N", 0.8333, 0.1667, 0.4225], ["Ga", 0.0, 0.5, 0.3803], ["Ga", 0.1667, 0.8333, 0.3803], ["Ga", 0.0, 0.0, 0.3803], ["Ga", 0.1667, 0.3333, 0.3803], ["Ga", 0.3333, 0.6667, 0.3803], ["Ga", 0.3333, 0.1667, 0.3803], ["Ga", 0.5, 0.5, 0.3803], ["Ga", 0.6667, 0.8333, 0.3803], ["Ga", 0.5, 0.0, 0.3803], ["Ga", 0.6667, 0.3333, 0.3803], ["Ga", 0.8333, 0.6667, 0.3803], ["Ga", 0.8333, 0.1667, 0.3803], ["N", 0.1667, 0.6667, 0.3666], ["N", 0.3333, 1.0, 0.3666], ["N", 0.1667, 0.1667, 0.3666], ["N", 0.3333, 0.5, 0.3666], ["N", 0.5, 0.8333, 0.3666], ["N", 0.5, 0.3333, 0.3666], ["N", 0.6667, 0.6667, 0.3666], ["N", 0.8333, 1.0, 0.3666], ["N", 0.6667, 0.1667, 0.3666], ["N", 0.8333, 0.5, 0.3666], ["N", 0.0, 0.8333, 0.3666], ["N", 1.0, 0.3333, 0.3666], ["H", 0.3333, 1.0, 0.3446], ["H", 0.1667, 0.1667, 0.3446], ["H", 0.3333, 0.5, 0.3446], ["H", 0.5, 0.8333, 0.3446], ["H", 0.6667, 0.6667, 0.3446], ["H", 0.6667, 0.1667, 0.3446], ["H", 0.8333, 0.5, 0.3446], ["H", 0.0, 0.8333, 0.3446], ["H", 1.0, 0.3333, 0.3446], ["Ga", 0.997, 0.4953, 0.9978], ["Ga", 0.168, 0.8358, 0.0], ["Ga", 0.0004, 0.0007, 0.0004], ["Ga", 0.1616, 0.3326, 0.9993], ["Ga", 0.333, 0.6676, 0.9996], ["Ga", 0.3368, 0.1691, 0.999], ["Ga", 0.5028, 0.5073, 0.9997], ["Ga", 0.6722, 0.838, 0.0014], ["Ga", 0.4995, 0.9984, 0.0022], ["Ga", 0.6649, 0.3354, 0.9984], ["Ga", 0.8388, 0.6692, 0.9983], ["Ga", 0.8321, 0.1669, 0.0016], ["N", 0.1642, 0.6651, 0.0122], ["N", 0.3347, 0.0025, 0.0141], ["N", 0.17, 0.1687, 0.0127], ["N", 0.3304, 0.4987, 0.0133], ["N", 0.4996, 0.8328, 0.0153], ["N", 0.4995, 0.338, 0.0131], ["N", 0.6733, 0.6705, 0.0138], ["N", 0.8367, 0.0028, 0.0152], ["N", 0.664, 0.1689, 0.0141], ["N", 0.8327, 0.4995, 0.0134], ["N", 0.0022, 0.834, 0.0146], ["N", 0.9979, 0.3335, 0.015], ["Ga", 0.1658, 0.6658, 0.0549], ["Ga", 0.3332, 0.0005, 0.0559], ["Ga", 0.1674, 0.1672, 0.0551], ["Ga", 0.3328, 0.4996, 0.0553], ["Ga", 0.4997, 0.8329, 0.0564], ["Ga", 0.5003, 0.3342, 0.0552], ["Ga", 0.6684, 0.6671, 0.0555], ["Ga", 0.8339, 0.0003, 0.0564], ["Ga", 0.6666, 0.1678, 0.0559], ["Ga", 0.8336, 0.5001, 0.055], ["Ga", 0.9997, 0.8327, 0.0558], ["Ga", 0.0, 0.334, 0.056], ["N", 0.0, 0.5, 0.0697], ["N", 0.1667, 0.8333, 0.0697], ["N", 0.0, 0.0, 0.0697], ["N", 0.1667, 0.3333, 0.0697], ["N", 0.3333, 0.6667, 0.0697], ["N", 0.3333, 0.1667, 0.0697], ["N", 0.5, 0.5, 0.0697], ["N", 0.6667, 0.8333, 0.0697], ["N", 0.5, 0.0, 0.0697], ["N", 0.6667, 0.3333, 0.0697], ["N", 0.8333, 0.6667, 0.0697], ["N", 0.8333, 0.1667, 0.0697], ["Ga", 0.0, 0.5, 0.1118], ["Ga", 0.1667, 0.8333, 0.1118], ["Ga", 0.0, 0.0, 0.1118], ["Ga", 0.1667, 0.3333, 0.1118], ["Ga", 0.3333, 0.6667, 0.1118], ["Ga", 0.3333, 0.1667, 0.1118], ["Ga", 0.5, 0.5, 0.1118], ["Ga", 0.6667, 0.8333, 0.1118], ["Ga", 0.5, 0.0, 0.1118], ["Ga", 0.6667, 0.3333, 0.1118], ["Ga", 0.8333, 0.6667, 0.1118], ["Ga", 0.8333, 0.1667, 0.1118], ["N", 0.1667, 0.6667, 0.1256], ["N", 0.3333, 1.0, 0.1256], ["N", 0.1667, 0.1667, 0.1256], ["N", 0.3333, 0.5, 0.1256], ["N", 0.5, 0.8333, 0.1256], ["N", 0.5, 0.3333, 0.1256], ["N", 0.6667, 0.6667, 0.1256], ["N", 0.8333, 1.0, 0.1256], ["N", 0.6667, 0.1667, 0.1256], ["N", 0.8333, 0.5, 0.1256], ["N", 0.0, 0.8333, 0.1256], ["N", 1.0, 0.3333, 0.1256], ["Ga", 0.1667, 0.6667, 0.1677], ["Ga", 0.3333, 1.0, 0.1677], ["Ga", 0.1667, 0.1667, 0.1677], ["Ga", 0.3333, 0.5, 0.1677], ["Ga", 0.5, 0.8333, 0.1677], ["Ga", 0.5, 0.3333, 0.1677], ["Ga", 0.6667, 0.6667, 0.1677], ["Ga", 0.8333, 1.0, 0.1677], ["Ga", 0.6667, 0.1667, 0.1677], ["Ga", 0.8333, 0.5, 0.1677], ["Ga", 0.0, 0.8333, 0.1677], ["Ga", 1.0, 0.3333, 0.1677], ["N", 0.0, 0.5, 0.1815], ["N", 0.1667, 0.8333, 0.1815], ["N", 0.0, 0.0, 0.1815], ["N", 0.1667, 0.3333, 0.1815], ["N", 0.3333, 0.6667, 0.1815], ["N", 0.3333, 0.1667, 0.1815], ["N", 0.5, 0.5, 0.1815], ["N", 0.6667, 0.8333, 0.1815], ["N", 0.5, 0.0, 0.1815], ["N", 0.6667, 0.3333, 0.1815], ["N", 0.8333, 0.6667, 0.1815], ["N", 0.8333, 0.1667, 0.1815], ["Ga", 0.0, 0.5, 0.2236], ["Ga", 0.1667, 0.8333, 0.2236], ["Ga", 0.0, 0.0, 0.2236], ["Ga", 0.1667, 0.3333, 0.2236], ["Ga", 0.3333, 0.6667, 0.2236], ["Ga", 0.3333, 0.1667, 0.2236], ["Ga", 0.5, 0.5, 0.2236], ["Ga", 0.6667, 0.8333, 0.2236], ["Ga", 0.5, 0.0, 0.2236], ["Ga", 0.6667, 0.3333, 0.2236], ["Ga", 0.8333, 0.6667, 0.2236], ["Ga", 0.8333, 0.1667, 0.2236], ["N", 0.1667, 0.6667, 0.2374], ["N", 0.3333, 1.0, 0.2374], ["N", 0.1667, 0.1667, 0.2374], ["N", 0.3333, 0.5, 0.2374], ["N", 0.5, 0.8333, 0.2374], ["N", 0.5, 0.3333, 0.2374], ["N", 0.6667, 0.6667, 0.2374], ["N", 0.8333, 1.0, 0.2374], ["N", 0.6667, 0.1667, 0.2374], ["N", 0.8333, 0.5, 0.2374], ["N", 0.0, 0.8333, 0.2374], ["N", 1.0, 0.3333, 0.2374], ["H", 0.3333, 1.0, 0.2594], ["H", 0.1667, 0.1667, 0.2594], ["H", 0.3333, 0.5, 0.2594], ["H", 0.5, 0.8333, 0.2594], ["H", 0.6667, 0.6667, 0.2594], ["H", 0.6667, 0.1667, 0.2594], ["H", 0.8333, 0.5, 0.2594], ["H", 0.0, 0.8333, 0.2594], ["H", 1.0, 0.3333, 0.2594], ["Nb", 0.6778, 0.062, 0.8776], ["Si", 0.0358, 0.2889, 0.8088], ["O", 0.0851, 0.4445, 0.7947], ["O", 0.4985, 0.6731, 0.6855], ["Nb", 0.4826, 0.5229, 0.8967], ["Si", 0.593, 0.9537, 0.7295], ["O", 0.5212, 0.7924, 0.741], ["N", 0.2869, 0.5059, 0.891], ["O", 0.0202, 0.308, 0.8429], ["Nb", 0.3552, 0.5041, 0.6672], ["O", 0.3635, 0.6837, 0.9605], ["Si", 0.5134, 0.2731, 0.9384], ["O", 0.8255, 0.4928, 0.911], ["O", 0.5165, 0.5604, 0.9616], ["N", 0.6066, 0.1665, 0.7951], ["O", 0.9707, 0.171, 0.6913], ["O", 0.4521, 0.4115, 0.8062], ["N", 0.1982, 0.8692, 0.9592], ["Si", 0.719, 0.1065, 0.7836], ["O", 0.656, 0.0083, 0.9154], ["Nb", 0.4383, 0.0557, 0.8245], ["O", 0.1665, 0.7871, 0.8642], ["O", 0.7918, 0.5183, 0.85], ["O", 0.396, 0.7206, 0.8503], ["O", 0.3717, 0.5081, 0.7438], ["O", 0.9855, 0.0502, 0.6415], ["O", 0.7013, 0.4867, 0.7999], ["O", 0.1962, 0.965, 0.908], ["O", 0.84, 0.1768, 0.644], ["Nb", 0.554, 0.3155, 0.788], ["O", 0.1319, 0.3263, 0.6453], ["N", 0.1839, 0.2253, 0.8681], ["N", 0.0174, 0.5288, 0.6426], ["O", 0.07, 0.9779, 0.7745], ["N", 0.8861, 0.406, 0.7451], ["Nb", 0.263, 0.6686, 0.8809], ["N", 0.6638, 0.3652, 0.9574], ["N", 0.9966, 0.9661, 0.9608], ["O", 0.523, 0.6918, 0.9154], ["N", 0.0692, 0.5248, 0.8755], ["Si", 0.9661, 0.2983, 0.9481], ["O", 0.4863, 0.3806, 0.9171], ["O", 0.0183, 0.6526, 0.6894], ["Nb", 0.1791, 0.6984, 0.6647], ["O", 0.98, 0.2773, 0.9123], ["O", 0.0964, 0.3463, 0.7362], ["Si", 0.0574, 0.8441, 0.7566], ["O", 0.3788, 0.1704, 0.9593], ["O", 0.328, 0.0794, 0.7024], ["O", 0.3932, 0.886, 0.8092], ["O", 0.5113, 0.2683, 0.8348], ["Si", 0.2494, 0.3589, 0.7312], ["Nb", 0.8586, 0.5113, 0.6616], ["Nb", 0.8717, 0.4527, 0.8755], ["N", 0.6524, 0.8522, 0.9612], ["O", 0.6305, 0.9525, 0.6949], ["Nb", 0.8041, 0.8222, 0.8696], ["N", 0.4538, 0.4697, 0.6427], ["N", 0.8356, 0.3138, 0.6933], ["O", 0.9497, 0.804, 0.7299], ["N", 0.4863, 0.0415, 0.6464], ["Si", 0.8314, 0.4901, 0.9471], ["O", 0.1968, 0.8391, 0.6388], ["O", 0.3013, 0.6339, 0.6451], ["Nb", 0.5103, 0.7846, 0.8159], ["O", 0.4056, 0.6623, 0.7879], ["N", 0.1525, 0.2266, 0.8049], ["Si", 0.9883, 0.1819, 0.6564], ["O", 0.6426, 0.8547, 0.6435], ["N", 0.8178, 0.1518, 0.9605], ["O", 0.0193, 0.7003, 0.7741], ["O", 0.3399, 0.1511, 0.7904], ["O", 0.5117, 0.0162, 0.8579], ["N", 0.2218, 0.6394, 0.7455], ["Nb", 0.1272, 0.9244, 0.8683], ["Nb", 0.3458, 0.9639, 0.9334], ["O", 0.9509, 0.8527, 0.845], ["Si", 0.1921, 0.1414, 0.7785], ["Nb", 0.1075, 0.3383, 0.8804], ["Nb", 0.6151, 0.5211, 0.8345], ["O", 0.2859, 0.3632, 0.6975], ["N", 0.9537, 0.4453, 0.9573], ["Nb", 0.6636, 0.1826, 0.664], ["O", 0.7799, 0.2568, 0.8707], ["N", 0.7453, 0.9563, 0.8607], ["Nb", 0.7239, 0.3765, 0.7214], ["O", 0.2989, 0.1474, 0.6409], ["N", 0.8468, 0.6677, 0.6482], ["O", 0.1102, 0.3163, 0.9612], ["N", 0.8807, 0.6596, 0.9577], ["O", 0.5169, 0.9997, 0.9604], ["N", 0.7393, 0.0896, 0.746], ["N", 0.6992, 0.3396, 0.6423], ["Si", 0.6355, 0.8222, 0.677], ["O", 0.2364, 0.2242, 0.7479], ["O", 0.4755, 0.9981, 0.7342], ["Si", 0.3254, 0.9482, 0.72], ["Nb", 0.9061, 0.246, 0.7221], ["Si", 0.6709, 0.007, 0.9505], ["Nb", 0.9227, 0.7836, 0.6884], ["Si", 0.3788, 0.6538, 0.7524], ["O", 0.5867, 0.226, 0.696], ["Nb", 0.0565, 0.5497, 0.7652], ["O", 0.3319, 0.8128, 0.9092], ["O", 0.6507, 0.947, 0.7975], ["O", 0.574, 0.337, 0.7479], ["Si", 0.5108, 0.6975, 0.951], ["O", 0.0835, 0.9247, 0.6762], ["O", 0.7784, 0.8289, 0.6882], ["Nb", 0.0153, 0.8454, 0.94], ["O", 0.2144, 0.9021, 0.7451], ["O", 0.9345, 0.8665, 0.8995], ["N", 0.2651, 0.0509, 0.8418], ["O", 0.6241, 0.6939, 0.8228], ["Nb", 0.3093, 0.0198, 0.664], ["N", 0.6606, 0.6307, 0.8749], ["O", 0.4374, 0.433, 0.8575], ["N", 0.2947, 0.838, 0.6914], ["Nb", 0.302, 0.2494, 0.8357], ["O", 0.8789, 0.1903, 0.7956], ["O", 0.7626, 0.5328, 0.7012], ["O", 0.4934, 0.148, 0.9163]]}, "structure_after_r2scan": {"lattice_angstrom": [[9.567, 5.524, 0.0], [-9.567, 5.524, 0.0], [0.0, 0.0, 46.455]], "sites_fractional": [["Ga", 0.001, 0.5003, 0.6027], ["Ga", 0.1664, 0.8337, 0.5991], ["Ga", 0.9992, 0.006, 0.6046], ["Ga", 0.1646, 0.3334, 0.6047], ["Ga", 0.3308, 0.6625, 0.6035], ["Ga", 0.3306, 0.1685, 0.6023], ["Ga", 0.4996, 0.4974, 0.6043], ["Ga", 0.6641, 0.834, 0.6054], ["Ga", 0.4967, 0.0024, 0.6059], ["Ga", 0.6688, 0.3344, 0.603], ["Ga", 0.8349, 0.6706, 0.6069], ["Ga", 0.8326, 0.1656, 0.6031], ["N", 0.1682, 0.6664, 0.5887], ["N", 0.3342, 0.0028, 0.589], ["N", 0.1655, 0.1699, 0.5896], ["N", 0.3312, 0.4979, 0.5901], ["N", 0.4958, 0.8338, 0.5917], ["N", 0.501, 0.3321, 0.5899], ["N", 0.6666, 0.6676, 0.5917], ["N", 0.8292, 0.9981, 0.59], ["N", 0.6655, 0.1642, 0.5903], ["N", 0.8343, 0.5045, 0.5899], ["N", 0.9988, 0.8378, 0.5911], ["N", 0.9988, 0.3321, 0.5899], ["Ga", 0.1672, 0.6658, 0.5471], ["Ga", 0.335, 0.0013, 0.5474], ["Ga", 0.1662, 0.1673, 0.5479], ["Ga", 0.3327, 0.4993, 0.5481], ["Ga", 0.4996, 0.8339, 0.5489], ["Ga", 0.5004, 0.3334, 0.5479], ["Ga", 0.6672, 0.667, 0.549], ["Ga", 0.8325, 0.9995, 0.5482], ["Ga", 0.6664, 0.1659, 0.5482], ["Ga", 0.8335, 0.5012, 0.5482], ["Ga", 0.9982, 0.8338, 0.5483], ["Ga", 0.0001, 0.333, 0.548], ["N", 0.0, 0.5, 0.5343], ["N", 0.1667, 0.8333, 0.5343], ["N", 0.0, 0.0, 0.5343], ["N", 0.1667, 0.3333, 0.5343], ["N", 0.3333, 0.6667, 0.5343], ["N", 0.3333, 0.1667, 0.5343], ["N", 0.5, 0.5, 0.5343], ["N", 0.6667, 0.8333, 0.5343], ["N", 0.5, 0.0, 0.5343], ["N", 0.6667, 0.3333, 0.5343], ["N", 0.8333, 0.6667, 0.5343], ["N", 0.8333, 0.1667, 0.5343], ["Ga", 0.0, 0.5, 0.4922], ["Ga", 0.1667, 0.8333, 0.4922], ["Ga", 0.0, 0.0, 0.4922], ["Ga", 0.1667, 0.3333, 0.4922], ["Ga", 0.3333, 0.6667, 0.4922], ["Ga", 0.3333, 0.1667, 0.4922], ["Ga", 0.5, 0.5, 0.4922], ["Ga", 0.6667, 0.8333, 0.4922], ["Ga", 0.5, 0.0, 0.4922], ["Ga", 0.6667, 0.3333, 0.4922], ["Ga", 0.8333, 0.6667, 0.4922], ["Ga", 0.8333, 0.1667, 0.4922], ["N", 0.1667, 0.6667, 0.4784], ["N", 0.3333, 1.0, 0.4784], ["N", 0.1667, 0.1667, 0.4784], ["N", 0.3333, 0.5, 0.4784], ["N", 0.5, 0.8333, 0.4784], ["N", 0.5, 0.3333, 0.4784], ["N", 0.6667, 0.6667, 0.4784], ["N", 0.8333, 1.0, 0.4784], ["N", 0.6667, 0.1667, 0.4784], ["N", 0.8333, 0.5, 0.4784], ["N", 0.0, 0.8333, 0.4784], ["N", 1.0, 0.3333, 0.4784], ["Ga", 0.1667, 0.6667, 0.4362], ["Ga", 0.3333, 1.0, 0.4362], ["Ga", 0.1667, 0.1667, 0.4362], ["Ga", 0.3333, 0.5, 0.4362], ["Ga", 0.5, 0.8333, 0.4362], ["Ga", 0.5, 0.3333, 0.4362], ["Ga", 0.6667, 0.6667, 0.4362], ["Ga", 0.8333, 1.0, 0.4362], ["Ga", 0.6667, 0.1667, 0.4362], ["Ga", 0.8333, 0.5, 0.4362], ["Ga", 0.0, 0.8333, 0.4362], ["Ga", 1.0, 0.3333, 0.4362], ["N", 0.0, 0.5, 0.4225], ["N", 0.1667, 0.8333, 0.4225], ["N", 0.0, 0.0, 0.4225], ["N", 0.1667, 0.3333, 0.4225], ["N", 0.3333, 0.6667, 0.4225], ["N", 0.3333, 0.1667, 0.4225], ["N", 0.5, 0.5, 0.4225], ["N", 0.6667, 0.8333, 0.4225], ["N", 0.5, 0.0, 0.4225], ["N", 0.6667, 0.3333, 0.4225], ["N", 0.8333, 0.6667, 0.4225], ["N", 0.8333, 0.1667, 0.4225], ["Ga", 0.0, 0.5, 0.3803], ["Ga", 0.1667, 0.8333, 0.3803], ["Ga", 0.0, 0.0, 0.3803], ["Ga", 0.1667, 0.3333, 0.3803], ["Ga", 0.3333, 0.6667, 0.3803], ["Ga", 0.3333, 0.1667, 0.3803], ["Ga", 0.5, 0.5, 0.3803], ["Ga", 0.6667, 0.8333, 0.3803], ["Ga", 0.5, 0.0, 0.3803], ["Ga", 0.6667, 0.3333, 0.3803], ["Ga", 0.8333, 0.6667, 0.3803], ["Ga", 0.8333, 0.1667, 0.3803], ["N", 0.1667, 0.6667, 0.3666], ["N", 0.3333, 1.0, 0.3666], ["N", 0.1667, 0.1667, 0.3666], ["N", 0.3333, 0.5, 0.3666], ["N", 0.5, 0.8333, 0.3666], ["N", 0.5, 0.3333, 0.3666], ["N", 0.6667, 0.6667, 0.3666], ["N", 0.8333, 1.0, 0.3666], ["N", 0.6667, 0.1667, 0.3666], ["N", 0.8333, 0.5, 0.3666], ["N", 0.0, 0.8333, 0.3666], ["N", 1.0, 0.3333, 0.3666], ["H", 0.3333, 1.0, 0.3446], ["H", 0.1667, 0.1667, 0.3446], ["H", 0.3333, 0.5, 0.3446], ["H", 0.5, 0.8333, 0.3446], ["H", 0.6667, 0.6667, 0.3446], ["H", 0.6667, 0.1667, 0.3446], ["H", 0.8333, 0.5, 0.3446], ["H", 0.0, 0.8333, 0.3446], ["H", 1.0, 0.3333, 0.3446], ["Ga", 0.9976, 0.4931, 0.9984], ["Ga", 0.1682, 0.8339, 0.0], ["Ga", 0.0003, 0.9986, 1.0], ["Ga", 0.1624, 0.331, 0.9996], ["Ga", 0.3338, 0.6663, 0.9999], ["Ga", 0.3383, 0.1669, 0.999], ["Ga", 0.5028, 0.5056, 0.9995], ["Ga", 0.6718, 0.8359, 0.0017], ["Ga", 0.5003, 0.9969, 0.0021], ["Ga", 0.6662, 0.3344, 0.9988], ["Ga", 0.8391, 0.6663, 0.9982], ["Ga", 0.8323, 0.1653, 0.0018], ["N", 0.1648, 0.6637, 0.0123], ["N", 0.3355, 0.0007, 0.0139], ["N", 0.1707, 0.1664, 0.0123], ["N", 0.3313, 0.4973, 0.0133], ["N", 0.5, 0.8317, 0.0154], ["N", 0.5002, 0.3365, 0.0128], ["N", 0.6733, 0.6683, 0.0135], ["N", 0.8373, 0.0011, 0.0151], ["N", 0.6644, 0.1675, 0.0141], ["N", 0.8337, 0.4981, 0.0136], ["N", 0.0021, 0.8321, 0.0143], ["N", 0.9986, 0.3314, 0.0151], ["Ga", 0.166, 0.6658, 0.0551], ["Ga", 0.3334, 0.0002, 0.056], ["Ga", 0.1674, 0.1668, 0.0551], ["Ga", 0.3329, 0.4994, 0.0554], ["Ga", 0.4997, 0.8329, 0.0565], ["Ga", 0.5002, 0.3341, 0.0552], ["Ga", 0.6684, 0.6668, 0.0555], ["Ga", 0.8341, 0.0001, 0.0564], ["Ga", 0.6665, 0.1676, 0.056], ["Ga", 0.8336, 0.5, 0.0553], ["Ga", 0.9996, 0.8325, 0.0557], ["Ga", 0.0, 0.3337, 0.0562], ["N", 0.0, 0.5, 0.0697], ["N", 0.1667, 0.8333, 0.0697], ["N", 0.0, 0.0, 0.0697], ["N", 0.1667, 0.3333, 0.0697], ["N", 0.3333, 0.6667, 0.0697], ["N", 0.3333, 0.1667, 0.0697], ["N", 0.5, 0.5, 0.0697], ["N", 0.6667, 0.8333, 0.0697], ["N", 0.5, 0.0, 0.0697], ["N", 0.6667, 0.3333, 0.0697], ["N", 0.8333, 0.6667, 0.0697], ["N", 0.8333, 0.1667, 0.0697], ["Ga", 0.0, 0.5, 0.1118], ["Ga", 0.1667, 0.8333, 0.1118], ["Ga", 0.0, 0.0, 0.1118], ["Ga", 0.1667, 0.3333, 0.1118], ["Ga", 0.3333, 0.6667, 0.1118], ["Ga", 0.3333, 0.1667, 0.1118], ["Ga", 0.5, 0.5, 0.1118], ["Ga", 0.6667, 0.8333, 0.1118], ["Ga", 0.5, 0.0, 0.1118], ["Ga", 0.6667, 0.3333, 0.1118], ["Ga", 0.8333, 0.6667, 0.1118], ["Ga", 0.8333, 0.1667, 0.1118], ["N", 0.1667, 0.6667, 0.1256], ["N", 0.3333, 1.0, 0.1256], ["N", 0.1667, 0.1667, 0.1256], ["N", 0.3333, 0.5, 0.1256], ["N", 0.5, 0.8333, 0.1256], ["N", 0.5, 0.3333, 0.1256], ["N", 0.6667, 0.6667, 0.1256], ["N", 0.8333, 1.0, 0.1256], ["N", 0.6667, 0.1667, 0.1256], ["N", 0.8333, 0.5, 0.1256], ["N", 0.0, 0.8333, 0.1256], ["N", 1.0, 0.3333, 0.1256], ["Ga", 0.1667, 0.6667, 0.1677], ["Ga", 0.3333, 1.0, 0.1677], ["Ga", 0.1667, 0.1667, 0.1677], ["Ga", 0.3333, 0.5, 0.1677], ["Ga", 0.5, 0.8333, 0.1677], ["Ga", 0.5, 0.3333, 0.1677], ["Ga", 0.6667, 0.6667, 0.1677], ["Ga", 0.8333, 1.0, 0.1677], ["Ga", 0.6667, 0.1667, 0.1677], ["Ga", 0.8333, 0.5, 0.1677], ["Ga", 0.0, 0.8333, 0.1677], ["Ga", 1.0, 0.3333, 0.1677], ["N", 0.0, 0.5, 0.1815], ["N", 0.1667, 0.8333, 0.1815], ["N", 0.0, 0.0, 0.1815], ["N", 0.1667, 0.3333, 0.1815], ["N", 0.3333, 0.6667, 0.1815], ["N", 0.3333, 0.1667, 0.1815], ["N", 0.5, 0.5, 0.1815], ["N", 0.6667, 0.8333, 0.1815], ["N", 0.5, 0.0, 0.1815], ["N", 0.6667, 0.3333, 0.1815], ["N", 0.8333, 0.6667, 0.1815], ["N", 0.8333, 0.1667, 0.1815], ["Ga", 0.0, 0.5, 0.2236], ["Ga", 0.1667, 0.8333, 0.2236], ["Ga", 0.0, 0.0, 0.2236], ["Ga", 0.1667, 0.3333, 0.2236], ["Ga", 0.3333, 0.6667, 0.2236], ["Ga", 0.3333, 0.1667, 0.2236], ["Ga", 0.5, 0.5, 0.2236], ["Ga", 0.6667, 0.8333, 0.2236], ["Ga", 0.5, 0.0, 0.2236], ["Ga", 0.6667, 0.3333, 0.2236], ["Ga", 0.8333, 0.6667, 0.2236], ["Ga", 0.8333, 0.1667, 0.2236], ["N", 0.1667, 0.6667, 0.2374], ["N", 0.3333, 1.0, 0.2374], ["N", 0.1667, 0.1667, 0.2374], ["N", 0.3333, 0.5, 0.2374], ["N", 0.5, 0.8333, 0.2374], ["N", 0.5, 0.3333, 0.2374], ["N", 0.6667, 0.6667, 0.2374], ["N", 0.8333, 1.0, 0.2374], ["N", 0.6667, 0.1667, 0.2374], ["N", 0.8333, 0.5, 0.2374], ["N", 0.0, 0.8333, 0.2374], ["N", 1.0, 0.3333, 0.2374], ["H", 0.3333, 1.0, 0.2594], ["H", 0.1667, 0.1667, 0.2594], ["H", 0.3333, 0.5, 0.2594], ["H", 0.5, 0.8333, 0.2594], ["H", 0.6667, 0.6667, 0.2594], ["H", 0.6667, 0.1667, 0.2594], ["H", 0.8333, 0.5, 0.2594], ["H", 0.0, 0.8333, 0.2594], ["H", 1.0, 0.3333, 0.2594], ["Nb", 0.6604, 0.0484, 0.8778], ["Si", 0.047, 0.2818, 0.8098], ["O", 0.1032, 0.4418, 0.7972], ["O", 0.5006, 0.6657, 0.6855], ["Nb", 0.4877, 0.5174, 0.8985], ["Si", 0.6057, 0.9446, 0.7303], ["O", 0.5454, 0.7857, 0.7424], ["N", 0.2894, 0.4987, 0.8916], ["O", 0.0219, 0.2901, 0.8438], ["Nb", 0.3581, 0.4961, 0.6674], ["O", 0.3643, 0.6801, 0.9608], ["Si", 0.5181, 0.2652, 0.9383], ["O", 0.8323, 0.4824, 0.911], ["O", 0.5169, 0.5563, 0.9609], ["N", 0.6204, 0.1635, 0.7961], ["O", 0.9825, 0.1706, 0.6922], ["O", 0.4645, 0.4034, 0.8082], ["N", 0.197, 0.8618, 0.959], ["Si", 0.7324, 0.1049, 0.7837], ["O", 0.6607, 0.0001, 0.9153], ["Nb", 0.4368, 0.0513, 0.8239], ["O", 0.1551, 0.7753, 0.8659], ["O", 0.7948, 0.5067, 0.8511], ["O", 0.4006, 0.7168, 0.8511], ["O", 0.3874, 0.5002, 0.7474], ["O", 0.9903, 0.0447, 0.6425], ["O", 0.7122, 0.4816, 0.8013], ["O", 0.1954, 0.9609, 0.9081], ["O", 0.8459, 0.1728, 0.6447], ["Nb", 0.5673, 0.3113, 0.7889], ["O", 0.1375, 0.3218, 0.6457], ["N", 0.1936, 0.2208, 0.8698], ["N", 0.0187, 0.5201, 0.6428], ["O", 0.0838, 0.969, 0.7762], ["N", 0.9041, 0.4072, 0.7449], ["Nb", 0.2673, 0.6617, 0.8813], ["N", 0.6671, 0.3609, 0.9575], ["N", 0.9968, 0.9629, 0.9602], ["O", 0.5216, 0.6886, 0.9152], ["N", 0.0732, 0.5134, 0.8743], ["Si", 0.9678, 0.2965, 0.9486], ["O", 0.4851, 0.3692, 0.9177], ["O", 0.019, 0.6405, 0.6894], ["Nb", 0.1812, 0.689, 0.6643], ["O", 0.9829, 0.2773, 0.9128], ["O", 0.1097, 0.348, 0.7384], ["Si", 0.069, 0.8341, 0.7584], ["O", 0.3824, 0.1622, 0.959], ["O", 0.3417, 0.0651, 0.7023], ["O", 0.4181, 0.8854, 0.8102], ["O", 0.5152, 0.2525, 0.8359], ["Si", 0.2614, 0.3572, 0.7333], ["Nb", 0.8591, 0.5075, 0.6611], ["Nb", 0.875, 0.4377, 0.8757], ["N", 0.6537, 0.8483, 0.9613], ["O", 0.6397, 0.9436, 0.6956], ["Nb", 0.795, 0.8122, 0.8687], ["N", 0.4575, 0.4615, 0.6432], ["N", 0.8426, 0.307, 0.6941], ["O", 0.9547, 0.791, 0.7326], ["N", 0.4901, 0.0352, 0.6473], ["Si", 0.8344, 0.4868, 0.9472], ["O", 0.199, 0.8321, 0.6389], ["O", 0.3034, 0.625, 0.645], ["Nb", 0.5368, 0.7971, 0.8198], ["O", 0.444, 0.6672, 0.7912], ["N", 0.1631, 0.2185, 0.806], ["Si", 0.9943, 0.1777, 0.6572], ["O", 0.6508, 0.8473, 0.6441], ["N", 0.8188, 0.1494, 0.9607], ["O", 0.0368, 0.6922, 0.7759], ["O", 0.3525, 0.1424, 0.7902], ["O", 0.4956, 0.0124, 0.8601], ["N", 0.2496, 0.6417, 0.7503], ["Nb", 0.1204, 0.9153, 0.8683], ["Nb", 0.343, 0.9593, 0.9334], ["O", 0.9463, 0.8474, 0.8448], ["Si", 0.204, 0.1341, 0.7794], ["Nb", 0.1114, 0.333, 0.8814], ["Nb", 0.6259, 0.5177, 0.8359], ["O", 0.2973, 0.365, 0.6994], ["N", 0.9569, 0.4438, 0.958], ["Nb", 0.67, 0.1776, 0.6654], ["O", 0.7796, 0.2403, 0.8706], ["N", 0.7052, 0.9247, 0.8586], ["Nb", 0.74, 0.377, 0.722], ["O", 0.2976, 0.1368, 0.6414], ["N", 0.8482, 0.661, 0.6478], ["O", 0.1113, 0.3129, 0.9615], ["N", 0.8808, 0.6569, 0.9574], ["O", 0.5181, 0.995, 0.9604], ["N", 0.7494, 0.0866, 0.7461], ["N", 0.7007, 0.3321, 0.6432], ["Si", 0.6408, 0.8124, 0.6775], ["O", 0.244, 0.2176, 0.7489], ["O", 0.481, 0.9784, 0.7351], ["Si", 0.3332, 0.9316, 0.7203], ["Nb", 0.9179, 0.2448, 0.7233], ["Si", 0.672, 0.0033, 0.9506], ["Nb", 0.9258, 0.771, 0.6915], ["Si", 0.4059, 0.6511, 0.7563], ["O", 0.5978, 0.2188, 0.698], ["Nb", 0.0784, 0.5441, 0.767], ["O", 0.3324, 0.8079, 0.9088], ["O", 0.6705, 0.947, 0.7974], ["O", 0.5924, 0.3348, 0.7491], ["Si", 0.5112, 0.6945, 0.9509], ["O", 0.0862, 0.9109, 0.6788], ["O", 0.7807, 0.8146, 0.6895], ["Nb", 0.013, 0.8426, 0.9391], ["O", 0.2226, 0.8935, 0.7452], ["O", 0.9316, 0.8675, 0.8985], ["N", 0.2626, 0.0402, 0.8417], ["O", 0.6533, 0.6962, 0.8263], ["Nb", 0.3108, 0.0088, 0.6639], ["N", 0.6686, 0.6207, 0.8781], ["O", 0.4487, 0.4289, 0.859], ["N", 0.2956, 0.8188, 0.692], ["Nb", 0.3076, 0.2413, 0.8379], ["O", 0.8947, 0.1916, 0.7943], ["O", 0.7697, 0.5314, 0.7013], ["O", 0.5013, 0.1424, 0.9159]]}, "definitions": "The barrier for holes is the channel's valence edge less the insulator's, and that for electrons is the insulator's conduction edge less the channel's. By our own rule, the glass's valence edge passes over one filled level for every 20 anions, which in oxides usually puts it 0.2 to 0.7 eV under the highest, and with nitrogen can put it further. Its conduction edge passes over up to as many empty levels that are spread over fewer than ten atoms.", "run_times": ["r²SCAN and HSE06 on the channel's crystal (4 atoms): 11 s on 16 vCPUs (Intel Xeon).", "melt, quench and vibrations of the glass with PET-MAD, 6 runs (105 atoms): 771 to 2,926 s each on 4 vCPUs (AMD EPYC, Intel Xeon).", "r²SCAN relaxation of the glass in the DFT code, 6 runs (105 atoms): 146 to 592 s each on 16 vCPUs (AMD EPYC, Intel Xeon).", "levels of the glass in the DFT code, once with HSE06 and twice with dielectric-dependent PBE0, 6 runs (105 atoms): 245 to 560 s each on 16 vCPUs (AMD EPYC, Intel Xeon).", "melt and quench of the insulator on the channel with PET-MAD, 10 runs (290 atoms): 777 to 7,486 s each on 16 vCPUs (AMD EPYC, Intel Xeon).", "r²SCAN relaxation of the stack in the DFT code, 10 runs (380 atoms): 376 to 1,000 s each on 16 vCPUs (AMD EPYC, Intel Xeon)."]}